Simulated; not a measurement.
{"step": "TiF4* + Si* → TiF3* + SiF*", "covered_by": "Si*, 12 in the cell, or 8.8 a nm²", "face": "C54-TiSi₂(111)", "about": "Part of a network of reactions for the thermal atomic layer deposition of TiSi2 on itself. The slab was cut from the crystal at rev-vdW-DF2's lattice (a = 4.805, b = 8.267, c = 8.541 Å), and is 6.9 Å thick, with its lowest 42% of atoms held and Si outermost. In rev-vdW-DF2 it had the lowest surface energy of 26 endings of 9 low-index faces that aren't polar, each in its smallest cell, at chemical potentials midway between those of the film's equilibria with its two neighbouring solids. In rev-vdW-DF2's tests of this slab with Cl, CO and an adatom, a finer k-mesh than the energies' moved an energy of adsorption by up to 0.01 eV (1.1%), a wider cell (where the site was the same) by 0.006 eV (0.5%), and more held layers by 0.04 eV (3.5%), where the percentages are of those energies' mean size. The film is taken to be this form of the crystal, though it may grow in another, or be amorphous.", "method": "Plane-wave PAW DFT in our DFT code. rev-vdW-DF2 made the structures and vibrations, from starts that learned potentials proposed, and r²SCAN+rVV10, optB88-vdW and RPBE are single points on those structures. optB88-vdW is close kin to rev-vdW-DF2, so their agreement shows little. RPBE has no dispersion, so it binds large fragments too weakly, to the slab and to each other. A star marks what is adsorbed. Energies are electronic, with no zero-point energy unless they say so. PET-MAD ran with D3 dispersion. The slab is Ti24Si48, with its lowest 30 atoms held, in a cell of 1.36 nm² by 25 Å, with a dipole correction. Its k-mesh is 2×2 shifted for structures and 3×3 for energies, which are extrapolated from a Gaussian smearing of 0.2 eV. Each energy had a search for lower electronic states. rev-vdW-DF2's also tested for a magnet, and the other methods have spin only where it found one. In a bond or a structure the slab's atoms are marked (s) and the layer's (l), and z is from the slab's highest atom under the layer alone. Atoms count as bonded within 1.22 times the sum of their covalent radii plus 0.1 Å, and hollows of different stacking aren't told apart. Wavenumbers are with the slab held still, so by the reduced mass the stretch of a bond to one of its atoms is too low, by up to about half where that atom is much the lighter. The layer is held still too, so the stretch of a heavy atom's bond to one of its light atoms can be several times too low. The layer serves as the surface. Its atoms stay near their places in the lowest arrangement found in which all touch the slab, and none of the slab's moves by over about 1.8 Å. Each energy is taken against that layer alone. Whatever the equation names is added to the whole layer. Whether such a layer would form, or last at a process's temperature, isn't tested here. Each reactant and product is at its lowest found, in a cell of its own with the whole layer. But TiF4* was sought by landing the free molecule, so a lower form may lie behind a barrier. A path may pass through such a form, and the values still count from the given one.", "the_layer_alone_in_rev-vdW-DF2": {"copies_by_their_bonds": {"Si to 4 Si and 2 Ti": 6, "Si to 2 Si and 1 Ti": 6}, "contacts_of_bonding_length_between_copies": {"Si–Si": 12}, "it_rebuilds_the_face": "It moves atoms of the slab by up to about 1.2 Å."}, "search": "The learned potential PET-MAD began 18 scans and 40 guesses with the bonds half made, and refined the lowest. DFT tried 2 of its lowest paths, and a lower one may exist. Moves between sites are taken to be faster than the step.", "known_errors": ["Against 15 barriers of small molecules on Ru, Rh, Ir and NiAl, derived from measurements (three are those of functionals that match molecular beams, one of them RPBE), the mean absolute error was 0.41 eV (46% of the mean size) in rev-vdW-DF2, 0.50 (55%) in r²SCAN+rVV10, 0.35 (39%) in optB88-vdW and 0.16 (18%) in RPBE. On average rev-vdW-DF2 put the 7 from the gas 0.56 eV (77%) too low, the 5 splittings on the surface 0.29 eV (31%) too low and the 3 recombinations 0.28 eV (22%) too high. In rev-vdW-DF2, 29 differences between them of over 0.2 eV (0.87 on average) were 58% off, and 86% had the right sign. So rev-vdW-DF2 missed our pass mark (0.2 eV and 25%, with differences under 50% off and 85% right in sign). RPBE met it. Trends between faces are barely tested. No measured case had a halogen, a precursor or a large ligand, or was on Mo or a silicide.", "In all 26 whole reactions that were checked against tabulated enthalpies (of metal halides, carbonyls and RuO₄), all four methods put the way from the gaseous precursor to the film too far uphill, by a mean 1.6 to 1.9 eV a molecule (47% to 57% of the mean size). Their spread doesn't show this error, and how it's shared among the steps is unknown.", "That check is of clean faces. Among spectators only two values were checked, water's binding among O on Ru and CO's barrier to burning among O on Rh (with 0.44 of a layer, against the measured 0.5), and the mean absolute error was 0.18 eV (20% of the mean size) in rev-vdW-DF2, 0.33 (37%) in r²SCAN+rVV10, 0.18 (21%) in optB88-vdW and 0.27 (30%) in RPBE. These are too few for a pass.", "A lower arrangement may exist. A fragment that is no step's reactant has seldom had such a start.", "Of 161 random states and tops on covered faces, a search twice as long from another seed found one lower by over 0.1 eV for 29 (18%), by 1.12 eV at most, and only a higher one for 25. It found one for 1 of the 2 that had none.", "In 14 random cases with no spin in the narrower cells, VASP's r²SCAN+rVV10 gave the saddles' heights over their two ends within 0.008 eV of this program's on average (1.0% of their mean size), and 0.04 eV at worst."], "outcome": "The top is a saddle that was converged on DFT's forces, with a negative curvature along its mode. DFT relaxations from its two sides gave the structures before and after it. Those could stop at 0.05 eV/Å, so either may be a shelf and no true minimum. It's the highest point of a path of several stages, not all of which DFT followed.", "top_above_the_reactants_eV": {"covered": {"rev-vdW-DF2": 0.28, "r²SCAN+rVV10": 0.3, "optB88-vdW": 0.25, "RPBE": 0.62, "range": "0.37 eV, 102% of their mean size (0.05 eV without RPBE)"}, "clean": {"r²SCAN+rVV10": 0.44, "optB88-vdW": 0.4, "RPBE": 0.73}}, "top_above_the_products_eV": {"covered": {"rev-vdW-DF2": 0.43, "r²SCAN+rVV10": 0.63, "optB88-vdW": 0.37, "RPBE": 0.49, "range": "0.26 eV, 54% of their mean size (0.26 eV without RPBE)"}, "clean": {"r²SCAN+rVV10": 0.73, "optB88-vdW": 0.61, "RPBE": 0.59}}, "reaction_energy_eV": {"covered": {"rev-vdW-DF2": -0.15, "r²SCAN+rVV10": -0.34, "optB88-vdW": -0.12, "RPBE": 0.13, "range": "0.47 eV, 254% of their mean size (0.22 eV without RPBE)", "signs": "differ, but only by RPBE's"}, "clean": {"rev-vdW-DF2": -0.29, "r²SCAN+rVV10": -0.29, "optB88-vdW": -0.21, "RPBE": 0.14}}, "rates": {"about": "By transition-state theory, at kT/h over the highest in free energy of the top and the two sides, with no tunnelling, diffusion or count of equivalent paths. Where two fragments meet, a constant is per site, and is to be multiplied by both coverages. The adsorbate's atoms vibrate harmonically on a rigid slab, with imaginary modes and those under 50 cm⁻¹ raised to that, which understates the entropy of what is loosely bound. They leave out the layer's own vibrations and the entropy of its arrangements.", "°C": [200, 300, 400], "forward": {"rev-vdW-DF2_zero_point_change_to_the_top_eV": -0.02, "rev-vdW-DF2_prefactor_over_the_top_at_300_°C_per_s": "1.3e+12", "log10_rate_constant_per_s": {"rev-vdW-DF2": [9.3, 9.8, 10.2], "r²SCAN+rVV10": [9.2, 9.7, 10.1], "optB88-vdW": [9.7, 10.1, 10.4], "RPBE": [5.7, 6.8, 7.6], "range": [4.0, 3.3, 2.8], "range_without_RPBE": [0.5, 0.4, 0.3]}}, "backward": {"rev-vdW-DF2_zero_point_change_to_the_top_eV": -0.03, "rev-vdW-DF2_prefactor_over_the_top_at_300_°C_per_s": "4.3e+12", "log10_rate_constant_per_s": {"rev-vdW-DF2": [8.4, 9.1, 9.7], "r²SCAN+rVV10": [6.2, 7.3, 8.1], "optB88-vdW": [8.9, 9.6, 10.1], "RPBE": [7.7, 8.6, 9.2], "range": [2.7, 2.3, 2.0], "range_without_RPBE": [2.7, 2.3, 2.0]}}}, "in_rev-vdW-DF2": {"apart": {"TiF4*": "no bond to the slab", "Si*": "Si to 4 Si and 1 Ti", "TiF3*": "Ti to 2 Si", "SiF*": "Si to 4 Si and 1 Ti"}, "along_the_path": {"before": {"eV_against_the_top_on_the_structures_mesh": -0.29, "parting_Ti1–F2_Å": 1.77, "forming_F2–Si6_Å": 3.7, "bonded": "Si to 4 Si and 1 Ti"}, "top": {"eV_against_the_top_on_the_structures_mesh": 0.0, "parting_Ti1–F2_Å": 1.93, "forming_F2–Si6_Å": 2.18, "bonded": "Ti to 1 Si; Si to 3 Si and 1 Ti"}, "after": {"eV_against_the_top_on_the_structures_mesh": -0.15, "parting_Ti1–F2_Å": 2.41, "forming_F2–Si6_Å": 1.69, "bonded": "Ti to 1 Si; Si to 4 Si and 1 Ti"}}, "at_the_top": {"bonds_to_the_slab_Å": {"Ti1–Si(l)": [2.74], "Si6–Si(l)": [2.5, 2.68], "Si6–Si(s)": [2.56], "Si6–Ti(s)": [2.9]}, "own_bonds_Å": {"Ti1–F2": 1.93, "Ti1–F3": 1.78, "Ti1–F4": 1.76, "Ti1–F5": 1.8, "F2–Si6": 2.18}, "bader_charge_e": -0.04, "bader_charges_e": {"Ti1": 2.2, "F2": -0.75, "F3": -0.62, "F4": -0.58, "F5": -0.65, "Si6": 0.36}, "work_function_eV": {"the_layer_alone": 5.03, "with_it": 5.45}, "wavenumbers_cm-1": "126i 27 41 47 67 90 132 170 175 187 198 208 246 253 433 645 672 749", "structure_Å": "Ti1 0.00 0.00 3.44; F2 0.87 1.66 2.96; F3 1.59 -0.74 3.74; F4 -0.87 0.54 4.87; F5 -0.85 -1.52 2.99; Si6 2.41 2.08 1.46; Si(l) -1.24 0.64 1.08; Ti(s) 1.74 2.87 -1.25; Si(s) 0.92 0.60 0.00; Si(l) 4.66 0.65 1.19; Si(l) 1.62 4.43 1.16"}}, "notes": ["The equation's Si* is a further atom on the whole layer, which is often bound more weakly than the layer's own, and its coverage isn't the layer's. Handing the same piece to the layer's own atoms is another step, the plain splitting.", "TiF4* is taken as it lands from the gas, with no full bond from its Ti to the slab. A form with one may be much lower, and may be the one in which it lands on another face.", "The two faces' tops are bound in unlike ways, so their difference includes a change of path."], "doubts": ["Some of these results are doubtful; see the notes after them."], "notes_on_the_results": {"doubts": ["Si* on the clean face moves an atom of the slab by 0.77 Å, so it doesn't simply lie on the face as that was cut.", "In rev-vdW-DF2 1 of 7 starts of SiF* on the clean face didn't stay as they were. The lowest of those moved an atom of the surface by 2.0 Å, 0.01 eV above the given state.", "Past the top the new bond has formed, but the products are still joined. DFT didn't follow the rest of the way, so the barrier may be too low.", "On the clean face, past the top the new bond has formed, but the products are still joined. DFT didn't follow the rest of the way, so the barrier may be too low."]}, "run_times": ["a search for a fragment's layers with the learned potential PET-MAD (102 atoms): 2,171 s on 16 vCPUs (AMD EPYC).", "anneals by molecular dynamics, and relaxations with a learned potential, and not DFT (84 atoms): 143 s on one shared H100.", "relaxations with a learned potential, and not DFT (84 atoms): 1 s on one shared H100.", "rev-vdW-DF2 relaxation of a slab in our DFT code, 2 runs (84 atoms): 62 to 68 s each on 16 vCPUs (AMD EPYC).", "rev-vdW-DF2 single point on a slab in our DFT code, with a search for lower electronic states, 4 runs (84 to 90 atoms): 19 to 446 s each on 16 vCPUs (AMD EPYC).", "a search for a fragment's poses with the learned potential PET-MAD (89 atoms): 668 s on 16 vCPUs (AMD EPYC).", "a search for a step's saddles with the learned potential PET-MAD (90 atoms): 2,049 s on 16 vCPUs (Intel Xeon).", "rev-vdW-DF2 search for a saddle and its ends in our DFT code, with the learned potential PET-MAD choosing the steps (90 atoms): 665 s on 16 vCPUs (AMD EPYC).", "r²SCAN+rVV10 single point on a slab in our DFT code, with a search for lower electronic states, 2 runs (84 to 90 atoms): 125 to 296 s each on 16 vCPUs (AMD EPYC, Intel Xeon).", "optB88-vdW single point on a slab in our DFT code, with a search for lower electronic states, 2 runs (84 to 90 atoms): 71 s each on 16 vCPUs (Intel Xeon).", "RPBE single point on a slab in our DFT code, with a search for lower electronic states, 2 runs (84 to 90 atoms): 32 to 77 s each on 16 vCPUs (AMD EPYC, Intel Xeon).", "rev-vdW-DF2 force constants of an adsorbate by finite differences in our DFT code (90 atoms): 558 s on 16 vCPUs (Intel Xeon)."]}